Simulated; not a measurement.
{"formula": "Cs3AuS2", "space_group": "R-3c", "property": "Bader charges", "method": {"name": "r²SCAN+rVV10, with Bader's analysis of the density", "program": "our DFT code", "known_error": "In our tests on over 100 crystals, our DFT code's and VASP's mean charges of an element differed by 0.01 e in the median, and by about 0.3 e at most, in perchlorates, where our DFT code's match a calculation with all the electrons."}, "notes": ["A Bader charge is not an oxidation state: in a salt it's usually smaller, and in an alloy it also counts how the atoms share the space.", "Our own script averages the atoms' charges, and gives any maximum of the density on a bond between two like atoms of a non-metal or metalloid to those atoms.", "The values leave out spin–orbit coupling.", "The remaining notes are on the crystal's structure and ground state.", "The gap in r²SCAN+rVV10 is typically 20 to 30% too narrow, by our tests."], "values": {"mean_charges_e": {"Cs": 0.78, "Au": -0.17, "S": -1.09}, "mean_basin_volumes_Å3": {"Cs": 40.4, "Au": 34.7, "S": 36.8}}, "structure": {"cell": {"a": 9.405, "c": 18.465}, "sites": [["Cs", "18e", 0.2822, 0, 0.25], ["Au", "6b", 0, 0, 0], ["S", "12c", 0, 0, 0.1254]], "relaxed_in": "r²SCAN+rVV10", "starting_structure": "a calculated one, made by putting other elements into a structure from the Materials Project or the Crystallography Open Database and relaxing it with the learned potential PET-OMat"}, "ground_state": {"method": "r²SCAN+rVV10", "program": "our DFT code", "energy_above_hull_meV_per_atom": 0, "magnetic_order": "none"}, "notes_on_the_results": {"notes": ["The basins leave out 3% of the cell, where the density is under 0.001 electrons per bohr³."]}, "run_times": {"this_property": ["Our DFT code, r²SCAN+rVV10 single point with Bader charges (12 atoms, 80 k-points): 44 s on 4 vCPUs (Intel Xeon)."]}}